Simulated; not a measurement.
{"formula": "C12H18N8O6", "space_group": "P-1", "property": "band gap under pressure", "method": {"name": "r²SCAN+rVV10, from cells of slightly less and more volume with the shape and atoms relaxed, at 0 K", "program": "dft", "known_error": "In our tests of r²SCAN on nine mostly stiff crystals without moments, the gap's dE/d ln V was on average 1.0 eV from the measured one and its dE/dP 7 meV per GPa, though a soft crystal's error per GPa can be many times that."}, "notes": ["Its molecules, chains or layers are only weakly bound to one another, so the modulus, and any slope per GPa, is rough.", "The remaining notes are on the crystal's structure and ground state.", "In a crystal of molecules, the gap in r²SCAN+rVV10 was typically 35 to 45% narrower than by G₀W₀ in our tests."], "values": {"gap_slope_with_pressure_meV_per_GPa": -79.4, "gap_slope_with_log_volume_eV": 1.16, "least_direct_gap_slope_with_log_volume_eV": 1.03, "hydrostatic_bulk_modulus_GPa": 14.6}, "structure": {"cell": {"a": 4.637, "b": 7.476, "c": 12.053, "alpha": 99.75, "beta": 97.39, "gamma": 110.19}, "sites": [["C", "2i", 0.0345, 0.4143, 0.016], ["C", "2i", 0.189, 0.2092, 0.2579], ["C", "2i", 0.2571, 0.7723, 0.0101], ["C", "2i", 0.3496, 0.2591, 0.3719], ["C", "2i", 0.3778, 0.9702, 0.2073], ["C", "2i", 0.473, 0.8462, 0.6005], ["H", "2i", 0.0436, 0.2881, 0.2328], ["H", "2i", 0.1343, 0.45, 0.1079], ["H", "2i", 0.2088, 0.3875, 0.9695], ["H", "2i", 0.1972, 0.892, 0.9874], ["H", "2i", 0.3322, 0.8203, 0.516], ["H", "2i", 0.3289, 0.0712, 0.6604], ["H", "2i", 0.3293, 0.3727, 0.435], ["H", "2i", 0.4281, 0.7495, 0.9604], ["H", "2i", 0.468, 0.2465, 0.8379], ["O", "2i", 0.0644, 0.5775, 0.3529], ["O", "2i", 0.0999, 0.1844, 0.613], ["O", "2i", 0.2962, 0.4063, 0.7743], ["N", "2i", 0.1107, 0.3396, 0.6786], ["N", "2i", 0.1993, 0.069, 0.177], ["N", "2i", 0.4107, 0.832, 0.1311], ["N", "2i", 0.4619, 0.989, 0.6822]], "relaxed_in": "r²SCAN+rVV10", "starting_structure": "a measured one from the Crystallography Open Database"}, "ground_state": {"method": "r²SCAN+rVV10", "program": "dft", "energy_above_hull_meV_per_atom": 352, "band_gap_eV": 3.09, "magnetic_order": "none"}, "notes_on_the_results": {"notes": ["With 2% less and more volume (steps of 0.02 in ln V), and the shape and atoms relaxed, the pressure changes by +0.33 and −0.26 GPa, which is a bulk modulus of 14.6 GPa. Each 1% of volume changes a by 0.55%, b by 0.05% and c by 0.39%, and the angles too.", "The r²SCAN+rVV10 gap changes by −24 meV when squeezed and by +22 meV when stretched, so dE/d ln V is 1.16 eV and dE/dP is −79.4 meV per GPa.", "The least direct gap changes by −22 meV when squeezed and by +19 meV when stretched, so its dE/d ln V is 1.03 eV and its dE/dP is −70.7 meV per GPa.", "The remaining notes are on the crystal's structure and ground state.", "Its volume ends 8% smaller than in the measured structure from which it began. The calculation leaves out thermal and zero-point expansion."]}, "run_times": {"this_property": ["r²SCAN+rVV10 relaxation in a fixed cell, 11 runs (44 atoms, 120 k-points): from 19 s (1 step) to 1.8 min (10 steps) on 16 vCPUs (Intel Xeon), summing to 12 min.", "r²SCAN+rVV10 single point with band energies, 3 runs (44 atoms): from 13 s (24 k-points, bands at 45 k-points) to 15 s (30 k-points, bands at 41 k-points) on 16 vCPUs (Intel Xeon), summing to 43 s.", "Together these used 3.3 vCPU-hours."]}}